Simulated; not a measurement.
{"formula": "C18H22N4O4", "space_group": "P-1", "property": "relaxed structure and formation energy", "method": {"name": "r²SCAN+rVV10", "program": "dft", "known_error": "On molecular and organic crystals with hydrogen in our tests, none with a Hubbard U, it put 14 formation energies 0.1 eV per atom below their measured enthalpies, and made volumes 5% too small, on average. Its competing phases and elements may have used any of our builds. Put on one zero, their energies agreed within 0.13 meV per atom in nine of ten, but about one magnetic run in fifty ended in another state."}, "notes": ["The hull is built from a list of measured and predicted phases of these elements, in the same method. Most of those were relaxed by a learned potential and then loosely by DFT, which in a few left the potential's cell as it was.", "The formation energy leaves out zero-point energy, which matters with so much hydrogen.", "The cohesive energy is relative to free atoms, and not to free molecules.", "An organic compound can lie far above the hull and still keep, since its bonds change only over high barriers.", "The groups are judged by their atoms' distances, and leave out bonds to metals.", "A label such as C1 counts that element's sites, in the structure's order.", "The formation energy is relative to graphite, H₂ molecules, O₂ molecules and N₂ molecules.", "Our list of phases has no other structure of this formula, so none was compared."], "caution": "Some of these results are doubtful; see the notes after them.", "structure": {"cell": {"a": 5.77, "b": 8.569, "c": 8.839, "alpha": 75.34, "beta": 87.23, "gamma": 78.41}, "sites": [["C", "2i", 0.0157, 0.4474, 0.4412], ["C", "2i", 0.0771, 0.2004, 0.9547], ["C", "2i", 0.1062, 0.6922, -0.0025], ["C", "2i", 0.1484, 0.8272, 0.2425], ["C", "2i", 0.2576, 0.3341, 0.4519], ["C", "2i", 0.2872, 0.2365, 0.329], ["C", "2i", 0.3202, 0.652, 0.0786], ["C", "2i", 0.3435, 0.7226, 0.2011], ["C", "2i", 0.4715, 0.8686, 0.6769], ["H", "2i", 0.0106, 0.4724, 0.6775], ["H", "2i", 0.0885, 0.6426, 0.8987], ["H", "2i", 0.1226, 0.6265, 0.5422], ["H", "2i", 0.1569, 0.882, 0.3397], ["H", "2i", 0.1567, 0.1567, 0.3458], ["H", "2i", 0.2464, 0.1624, 0.015], ["H", "2i", 0.2529, 0.3192, 0.2121], ["H", "2i", 0.2809, 0.2484, 0.5676], ["H", "2i", 0.2905, 1.0149, 0.7968], ["H", "2i", 0.3976, 0.4061, 0.4391], ["H", "2i", 0.5096, 0.6943, 0.2634], ["O", "2i", 0.307, 0.8816, 0.59], ["O", "2i", 0.4569, 0.9446, 0.7914], ["N", "2i", 0.0573, 0.1355, 0.8339], ["N", "2i", 0.4779, 0.4548, 0.959]], "relaxed_in": "r²SCAN+rVV10", "before_relaxation": {"source": "a measured one from the Crystallography Open Database", "space_group": "P-1", "cell": {"a": 5.827, "b": 8.682, "c": 9.083, "alpha": 76.31, "beta": 87.96, "gamma": 77.49}, "sites": [["C", "2i", 0.016, 0.448, 0.442], ["C", "2i", 0.0747, 0.2001, 0.9506], ["C", "2i", 0.1062, 0.6919, 0.0019], ["C", "2i", 0.1527, 0.8248, 0.2406], ["C", "2i", 0.2576, 0.3352, 0.452], ["C", "2i", 0.2872, 0.2386, 0.3314], ["C", "2i", 0.3199, 0.6507, 0.0804], ["C", "2i", 0.3453, 0.7192, 0.1998], ["C", "2i", 0.4707, 0.8648, 0.6749], ["H", "2i", 0.0079, 0.4799, 0.6609], ["H", "2i", 0.0855, 0.6473, 0.9186], ["H", "2i", 0.1057, 0.6178, 0.5425], ["H", "2i", 0.1683, 0.8706, 0.3239], ["H", "2i", 0.1722, 0.1675, 0.3494], ["H", "2i", 0.221, 0.1704, 0.004], ["H", "2i", 0.2487, 0.315, 0.2314], ["H", "2i", 0.2795, 0.2595, 0.5533], ["H", "2i", 0.309, 0.9929, 0.791], ["H", "2i", 0.3802, 0.4001, 0.4402], ["H", "2i", 0.4913, 0.6945, 0.2528], ["O", "2i", 0.3091, 0.8796, 0.5901], ["O", "2i", 0.4561, 0.9384, 0.7887], ["N", "2i", 0.0543, 0.1354, 0.8331], ["N", "2i", 0.4771, 0.4588, 0.9569]]}}, "values": {"formation_energy_eV_per_atom": -0.211, "energy_above_hull_meV_per_atom": 196, "cohesive_energy_eV_per_atom": 4.81, "band_gap_eV": 1.99, "gap_is_direct": true, "least_direct_gap_eV": 1.99, "density_g_per_cm3": 1.44, "volume_Å3_per_atom": 8.63, "magnetic_order": "none", "covalent_groups_of_non_metals_per_formula_unit": {"C8H14O4": 1, "C10H8N4": 1}, "dimensions_of_bonding": 0, "is_polar": false, "nearest_neighbours_Å": {"H–O": 1.03, "C–H": 1.08, "C–O": 1.22, "N–N": 1.25, "C–N": 1.34, "C–C": 1.38}, "neighbours": {"C1, C5 and C6": "2 H at 1.09 to 1.10 Å (106 to 107° apart) and 2 C at 1.51 to 1.52 Å (C–C–C 112 to 115°)", "C2 and C4": "1 H at 1.09 Å, 1 N at 1.34 Å and 1 C at 1.38 to 1.39 Å (N–C–C 122 to 123°)", "C3 and C8": "1 H at 1.08 Å and 2 C at 1.38 to 1.40 Å (C–C–C 118°)", "C7": "2 C at 1.39 and 1.40 Å and 1 N at 1.41 Å", "C9": "2 O at 1.22 and 1.33 Å (123° apart) and 1 C at 1.51 Å", "H1, H2, H3, H4, H5, H6, H7, H8, H10 and H11": "1 C at 1.08 to 1.10 Å", "H9": "1 O at 1.03 Å, facing 1 N at 1.60 Å (O–H···N 168°)", "O1": "1 C at 1.22 Å", "O2": "1 H at 1.03 Å and 1 C at 1.33 Å", "N1": "2 C at 1.34 Å (119° apart)", "N2": "1 N at 1.25 Å and 1 C at 1.41 Å (N–N–C 114°)"}, "lowest_mixture_of_other_formulas": [{"formula": "NH3·H2O", "space_group": "Pbca", "share_of_atoms": 0.583, "formation_energy_eV_per_atom": -0.675}, {"formula": "C", "share_of_atoms": 0.365}, {"formula": "CH4", "space_group": "I-43m", "share_of_atoms": 0.052, "formation_energy_eV_per_atom": -0.258, "structure_is_from": "the Materials Project"}], "energy_above_that_mixture_meV_per_atom": 196}, "measured": ["Measured at 120 K: a = 5.827 Å, b = 8.682 Å, c = 9.083 Å, α = 76.31°, β = 87.96° and γ = 77.49° (CrystEngComm, 2013; COD 7208905). The relaxed volume is 5.0% smaller. In the measured cell, the relaxed fractional coordinates put every atom but H within 0.07 Å of its measured place, and every H within 0.22 Å. A measured place of H is often rough, above all where it was found with X-rays, which hardly see H and put it too near the atom that it is bonded to.", "Measured: volume 9.19 Å³/atom (120 K, diffraction)."], "notes_on_the_results": {"notes": ["DFT reaches this structure both by itself and after a learned potential has taken the relaxation's first steps. No distortion of lower symmetry was looked for, except any that an order of spins or orbitals brings, so the crystal may be unstable against one.", "The strongest bonds, judged by their lengths, form separate C₈H₁₄O₄ and C₁₀H₈N₄ groups, and the shortest contact between those is H–N at 1.60 Å. Between atoms other than H it is O–N at 2.62 Å.", "No moments survive from a start with parallel spins.", "The band gap is direct, at the zone-boundary point k = (0, 0.5, 0). The valence bands are as high at a point near k = (−0.26, 0.38, 0.1), to within 0.01 eV. Here k is in the reciprocal axes of the conventional cell.", "In our tests on crystals of molecules, so narrow a gap in r²SCAN+rVV10 was typically 25 to 40% narrower than HSE06's, which may itself be too narrow."]}, "run_times": {"relaxation_and_ground_state": ["The learned potential PET-MAD, first guess at the structure, which DFT may not use (48 atoms): 30 s on 4 vCPUs (AMD EPYC).", "r²SCAN+rVV10 single point, 2 runs (48 atoms, 24 k-points, spin-polarised): 9 to 10 s each on 16 vCPUs (AMD EPYC).", "r²SCAN+rVV10 relaxation, 5 runs (48 atoms): from 7 s (24 k-points, 2 steps) to 24 s (24 k-points, 16 steps) on 16 vCPUs (AMD EPYC), summing to 84 s.", "r²SCAN+rVV10 single point with band energies, 3 runs (48 atoms, 24 k-points): from 7 s (bands at 15 k-points) to 16 s (bands at 117 k-points) on 16 vCPUs (AMD EPYC), summing to 34 s.", "Together these used 39 vCPU-minutes."]}}